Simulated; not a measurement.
{"formula": "La3Co4Ga2", "space_group": "C2/m", "property": "orbital make-up of the electronic states", "method": {"name": "r²SCAN, with Löwdin's projections of the states", "program": "our DFT code", "known_error": "In our tests on 61 crystals, our DFT code and VASP agreed within 0.05 eV on a centre and 1 point on a share nine times in ten, but another choice of orbitals often changes a share by 10 to 60% of itself, and typically moves a centre by 0.1 eV, or by 0.3 for an early metal's d and 0.7 for a metal's p."}, "notes": ["Our DFT code projects the states on free atoms' orbitals, made orthogonal by Löwdin's method, and our own script averages over energy, so counts and shares are approximate.", "A shell's centre is the mean energy of the middle 80% of its filled states, over all its element's atoms, and its marks are the means around their 10% and 90% points. Its count includes its share of the bonds, so a formally empty shell has one too.", "Energies are from the Fermi level, and states are counted down to −12 eV, or −17 for La 5d, Ga 4s and Ga 4p. A shell may have gaps between its marks, so its centre is a mean and needn't be a level. Weight in a distant band can pull a mark far out, and the centre too.", "Densities of states are of both spins, and are converged to about 5%, except beside narrow peaks and in dips. Those at the Fermi level are averaged over about 0.1 eV, so beside a steep edge they take in its tail.", "The rest of the states lies in shells that aren't named, such as most elements' outer s, or in no orbital, as between the atoms. Most metals' empty p shells aren't projected on, so their neighbours' counts and shares take in part of that weight.", "The d shell of La is wide enough to take in part of the neighbours' states, so its weight in the filled states and at the Fermi level can be too high.", "The f shell of La is empty in the free atom, so its count is mixed in from other states, and its weight in the filled states and at the Fermi level depends much on the projection.", "The remaining notes are on the crystal's structure and ground state.", "r²SCAN puts the magnetic metals Cr, Fe and Co too low in energy beside many of their compounds, so one that has been made can seem unstable, most of all where that element is among its competing phases.", "r²SCAN can give a metal moments that are too large, or that the real one lacks, and can choose the wrong order."], "caution": "The crystal's structure or ground state is in some doubt; see the notes after the results.", "structure": {"cell": {"a": 10.836, "b": 4.254, "c": 7.994, "beta": 100.94}, "sites": [["La", "2a", 0, 0, 0], ["La", "4i", 0.3706, 0, 0.6201], ["Co", "4i", 0.0738, 0, 0.6303], ["Co", "4i", 0.2334, 0, 0.9207], ["Ga", "4i", 0.3375, 0, 0.217]], "relaxed_in": "r²SCAN", "starting_structure": "a calculated one from the Alexandria database"}, "values": {"filled_shells": {"La 5d": {"electrons_per_atom": 2.3, "centre_eV": -2.01, "lower_mark_eV": -5.3, "upper_mark_eV": -0.4}, "La 4f": {"electrons_per_atom": 0.2, "centre_eV": -1.46, "lower_mark_eV": -3.4, "upper_mark_eV": -0.3}, "Co 3d": {"electrons_per_atom": 7.8, "centre_eV": -2.22, "lower_mark_eV": -3.7, "upper_mark_eV": -0.9}, "Ga 4s": {"electrons_per_atom": 1.2, "centre_eV": -6.89, "lower_mark_eV": -8.0, "upper_mark_eV": -3.2}, "Ga 4p": {"electrons_per_atom": 2.5, "centre_eV": -2.5, "lower_mark_eV": -4.5, "upper_mark_eV": -0.5}}, "states_at_the_fermi_level_per_eV_per_atom": 0.62, "mean_states_per_eV_per_atom_in_ranges_from_the_fermi_level": {"−1.5 to 0 eV": 1.06, "−0.3 to 0 eV": 0.66, "0 to 0.3 eV": 0.86, "0 to 1.5 eV": 1.04}, "shares_at_the_fermi_level_percent": {"Co 3d": 42, "La 5d": 34, "Ga 4p": 12, "La 4f": 3, "Ga 4s": 1, "the rest": 8}, "states_at_the_fermi_level_per_eV_per_atom_of_its_element": {"La 5d": 0.63, "La 4f": 0.065, "Co 3d": 0.59, "Ga 4s": 0.022, "Ga 4p": 0.32}}, "ground_state": {"method": "r²SCAN", "program": "our DFT code", "energy_above_hull_meV_per_atom": 99, "magnetic_order": "antiferromagnetic", "kind_of_order_is_decided_in_this_method": false}, "notes_on_the_results": {"notes": ["Within 1.5 eV of the Fermi level the density of states, per eV and atom and averaged over about 0.1 eV, is highest (1.62) at −1.10 eV. Within 1.5 eV of the Fermi level it is lowest (0.60) at −0.05 eV.", "The remaining notes are on the crystal's structure and ground state.", "The magnetic order is undecided, since the lowest states are too close to rank with confidence."]}, "run_times": {"this_property": ["Our DFT code, r²SCAN single point with density of states (18 atoms, 9×9×9 k-mesh, 16×16×16 k-mesh for the density of states, spin-polarised): 9.0 min on 16 vCPUs (AMD EPYC)."]}}